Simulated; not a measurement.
{"formula": "AuCN", "space_group": "P6mm", "property": "dielectric response", "method": {"name": "r²SCAN perturbation theory for the field, and r²SCAN+rVV10 finite displacements for the vibrations, at 0 K", "program": "dft", "known_error": "In our tests against measurements, in r²SCAN, electronic permittivities over 5, in transition metals' compounds, were typically 16% too high (12 crystals), and static ones under 20 in those compounds were 13% off (10, mostly measured at room temperature)."}, "notes": ["In our tests on crystals that have gaps under 1.5 eV and no Pb or Bi, the electronic permittivity was up to 40% off.", "The indices and the reflectance, at normal incidence, hold well below the gap and above the vibrations, and the polarisability is by Clausius and Mossotti's relation. A single permittivity is a mean over directions, and the single index and the reflectance follow from the mean electronic permittivity. The principal indices are listed lowest first, and the birefringence is their spread.", "Tensors have x along a and y in the plane of a and b, and a Born tensor is that of the atom at its site's listed position, with a row for each direction of the field.", "The listed frequencies are harmonic, at Γ and transverse, with each degenerate set given once. Stability away from Γ wasn't calculated.", "The static permittivity is for a cell that keeps its shape, so it leaves out any part from a piezoelectric strain.", "The values leave out spin–orbit coupling.", "The remaining notes are on the crystal's structure and ground state.", "With spin–orbit coupling a gap in r²SCAN+rVV10 is usually too narrow, so it needn't be nearer the real one than the gap without."], "caution": "Some of these results are doubtful; see the notes after them.", "structure": {"cell": {"a": 3.325, "c": 5.073}, "sites": [["Au", "1a", 0, 0, 0], ["C", "1a", 0, 0, 0.3804], ["N", "1a", 0, 0, 0.6082]], "relaxed_in": "r²SCAN+rVV10", "starting_structure": "a calculated one from the Materials Project"}, "values": {"static_permittivity": 6.78, "electronic_permittivity": 6.27, "ionic_permittivity": 0.52, "refractive_index": 2.5, "principal_refractive_indices": [2.5, 2.5, 2.51], "birefringence": 0.01, "reflectance_below_the_gap": 0.184, "electronic_polarisability_Å3_per_formula_unit": 7.39, "static_permittivity_tensor": [[6.98, 0, 0], [0, 6.98, 0], [0, 0, 6.39]], "electronic_permittivity_tensor": [[6.25, 0, 0], [0, 6.25, 0], [0, 0, 6.3]], "born_charges_e": [{"site": "Au", "mean": 0.67, "tensor": [[0.98, 0, 0], [0, 0.98, 0], [0, 0, 0.04]]}, {"site": "C", "mean": 0.25, "tensor": [[-0.48, 0, 0], [0, -0.48, 0], [0, 0, 1.72]]}, {"site": "N", "mean": -0.92, "tensor": [[-0.5, 0, 0], [0, -0.5, 0], [0, 0, -1.77]]}], "infrared_active_frequencies_cm-1": [228, 369, 607, 2273], "permittivity_that_each_adds": [0.45, 0.03, 0.0, 0.03], "other_optical_frequencies_cm-1": [], "highest_polar_longitudinal_frequency_cm-1": 2290}, "measured": ["Measured: highest zone-centre phonon 2236 cm⁻¹ (powder, infrared spectroscopy)."], "ground_state": {"method": "r²SCAN+rVV10", "program": "dft", "energy_above_hull_meV_per_atom": 396, "magnetic_order": "none"}, "notes_on_the_results": {"notes": ["The least direct gap is only 1.43 eV in r²SCAN+rVV10, whose gaps are usually too narrow, so the electronic permittivity and the figures that grow with it may be too large. In our tests r²SCAN's ε∞ was 7% above measurement in GaAs, but 29% in Cu₂O, whose band edge has d states.", "Of the 0.52 that the ions add to the mean permittivity, 0.45 comes from the vibration at 228 cm⁻¹ (kinetic energy 79% N, 11% C and 10% Au). The polar vibrations' mean frequency, weighted by what each adds and taken over inverse squares, is 240 cm⁻¹.", "The lowest optical vibration's kinetic energy is 79% N, 11% C and 10% Au, and the highest one's 55% C and 45% N.", "The remaining notes are on the crystal's structure and ground state.", "At its size, the gap in r²SCAN+rVV10 is typically 20 to 40% too narrow, by our tests, and can be under half the real one."]}, "run_times": {"this_property": ["r²SCAN+rVV10 finite-difference Γ-point phonons with their ground state (3 atoms, 600 k-points): 20 s on 4 vCPUs (AMD EPYC).", "r²SCAN DFPT permittivity and Born charges with their ground state (3 atoms, 600 k-points, 2,560-point k-mesh for the density and further k-points of its own for the field's response): 19 s on 4 vCPUs (AMD EPYC).", "Together these used 2.6 vCPU-minutes."]}}